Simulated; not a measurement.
{"formula": "LiGaS2", "space_group": "Pna2_1", "property": "relaxed structure and ground state", "method": {"name": "PBEsol", "program": "dft", "in_general": "The crystal is relaxed with density functional theory in a plane-wave PAW code, using PBEsol, a GGA functional, with spin. DFT starts from a learned potential's guess (PET-MAD or PET-OMat) where that lies near the starting structure, and from the starting structure too where the guess goes far. A few collinear magnetic orders are tried wherever a moment survives, and the relaxation keeps the starting symmetry unless such an order lowers it. All this is at 0 K, for perfectly ordered crystals, without zero-point energy, spin–orbit coupling, a Hubbard U or long-range dispersion forces."}, "structure": {"cell": {"a": 6.503, "b": 7.838, "c": 6.21}, "sites": [["Li", "4a", 0.0856, 0.122, 0], ["Ga", "4a", 0.0735, 0.6259, 0.0041], ["S", "4a", 0.0669, 0.6178, 0.3721], ["S", "4a", 0.0934, 0.1353, 0.3882]], "relaxed_in": "PBEsol", "starting_structure": "a measured one from the Crystallography Open Database", "before_relaxation": {"space_group": "Pna2_1", "cell": {"a": 6.513, "b": 7.863, "c": 6.218}, "sites": [["Li", "4a", 0.083, 0.123, 0], ["Ga", "4a", 0.0735, 0.626, 0.0068], ["S", "4a", 0.0662, 0.6164, 0.3734], ["S", "4a", 0.0944, 0.1367, 0.392]]}}, "values": {"volume_Å3_per_atom": 19.78, "density_g_per_cm3": 2.95, "formation_energy_eV_per_atom": -1.039, "band_gap_eV": 3.03, "least_direct_gap_eV": 3.03, "magnetic_order": "none"}, "measured": ["Measured at an unlisted temperature: a = 6.513 Å, b = 7.863 Å and c = 6.218 Å (Isaenko et al., Crystal Research and Technology 38, 379, 2003; COD 1531588). The relaxed volume is 0.6% smaller. In the measured cell, the relaxed fractional coordinates put every atom within 0.03 Å of its measured place."], "notes_on_the_results": {"notes": ["Relaxed LiGaS₂: space group Pna2_1, 16 atoms in the primitive cell, 19.78 Å³ per atom, 2.95 g/cm³", "Neighbours: Li has 4 S (2 at 2.40, 1 at 2.41 and 1 at 2.43 Å) [LiS₄ tetrahedron, angles 107 to 114°]. Ga has 4 S (1 at 2.27, 2 at 2.28 and 1 at 2.29 Å) [GaS₄ tetrahedron]. S1 has 2 Ga at 2.27 and 2.29 Å and 2 Li at 2.40 Å. S2 has 2 Ga at 2.28 Å and 2 Li at 2.41 and 2.43 Å. The shortest Li–Ga distance is 3.72 Å, Ga–Ga 3.79 Å and Li–Li 3.81 Å.", "Formation energy: −1.039 eV per atom, from bcc Li (space group Im-3m), α-Ga (space group Cmce) and orthorhombic S₈ (space group Fddd).", "Magnetism: no moments survive from a start with parallel spins.", "Band gap (PBEsol): 3.03 eV, direct, at Γ."]}, "run_times": {"this_calculation": ["PBEsol single point, 2 runs (16 atoms): 8 s (36 k-points, spin-polarised) and 11 s (120 k-points) on 4 vCPUs (AMD EPYC).", "PBEsol relaxation (16 atoms, 36 k-points, 5 steps): 9 s on 4 vCPUs (AMD EPYC).", "PBEsol single point with band energies, 2 runs (16 atoms, 36 k-points): 6 s (bands at 4 k-points) and 15 s (bands at 55 k-points) on 4 vCPUs (AMD EPYC).", "Together these used 3.3 vCPU-minutes."]}}